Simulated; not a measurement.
{"material": "NiP₃ on InAlAs₂(001)", "family": "metallic compounds on III–V and II–VI semiconductors", "design": {"semiconductor": "InAlAs2", "face": "(001)", "contact": "NiP3"}, "name": "NiP₃ on InAlAs₂(001)", "semiconductor": "InAlAs2", "semiconductor_face": "(001)", "contact": "NiP3", "contact_structure": "relaxed from COD 1526484", "contact_space_group": "Im-3", "spin": "none, so any magnetic order is left out", "terminating_element": null, "segregated_element": null, "method": "Periodic cells of alternating semiconductor and contact, each with two interfaces and its own orientation of the contact, which takes the strain. The learned potential PET-MAD chose each cell's endings and arrangement. Our DFT code then relaxed all but the semiconductor's middle in r²SCAN (PAW, 480 eV). A barrier joins r²SCAN's Fermi level to the bulk's HSE06 band edges through the electrostatic potential in that middle, with spin–orbit coupling in the valence edge. It and the interface energy are means of the cell's two interfaces. The interface energy is against the bulk semiconductor and the strained contact, whose strain energy is the learned potential's, at the chemical potentials given, which are in the middle of any range that is left free, and against the pure element for any added atoms. That with no reservoir has each cell at the potentials that favour it least, of those that the two crystals allow with the difference between the two mixed elements held as given. A relaxation has settled once its forces are under 0.12 eV/Å and the next step promises under 0.03 eV, or once they are under 0.35 eV/Å and two steps have gained under 0.03 eV.", "check_against_measurements": {"summary": "This method failed its comparison with measurements on such contacts. Against 47 published barriers of cleanly laid contacts on III–V crystals, nearly all pure metals and two on an antimony-covered face, it was 0.30 eV off (root mean square), and 0.19 eV too low on average. The difference between two contacts on one crystal was 0.22 eV off, which is worse than the 0.17 eV of predicting none, though the difference between two semiconductors under one metal did beat that. These compounds, the ordered alloys and interface energies are unchecked. So these values are this method's, and aren't known to be a real contact's.", "properties": {}}, "notes": ["arsenic's chemical potential is against its layers as r²SCAN relaxed them, which lie much further apart than in grey arsenic", "every interface is clean and at 0 K; the search lets the outer 3 to 4 Å of each crystal mix, which for a reactive metal can take up most or all of the contact, as that may be only 11 Å thick", "the search is short and can miss the lowest arrangement, and the barriers have no image lowering or band bending", "the k-mesh is shifted to leave out the zone's centre, so states at a band's very edge aren't sampled; a negative barrier means that the Fermi level lies in the band, and its size is rough", "VASP supplied the band edges' small steps from the k-mesh to the true extrema, and the spin–orbit shift", "the two mixed elements' chemical potentials differ as the energies of formation of InAs and AlAs do, or as nearly as the contact allows", "InAlAs₂ is an ordered crystal, which stands for the alloy with equal parts"], "caution": "Some of these results are doubtful; see the notes after them.", "electron_barrier_eV": 0.53, "hole_barrier_eV": 0.83, "hse06_band_gap_eV": 1.36, "interface_energy_J_per_m2": 0.73, "interface_energy_with_no_reservoir_J_per_m2": 0.99, "values_are": "means over the cells", "cells_without_a_result": 0, "barrier_standard_error_eV": 0.17, "barrier_standard_error_is": "from these cells' scatter", "chemical_potentials_against_the_elements_eV": {"In": -0.37, "Al": -0.85, "As": -0.37, "Ni": -0.67, "P": -0.22}, "cells": [{"contact_face": "(310)", "contact_strains_percent": [6.6, 1.1], "area_angstrom2": 103.6, "formula": "Al24As42In24Ni23P73", "electron_barrier_eV": 0.46, "hole_barrier_eV": 0.9, "interface_energy_J_per_m2": 0.74, "rough_electron_barriers_at_the_semiconductors_upper_and_lower_faces_from_the_field_in_its_middle_eV": [0.66, 0.25], "k_mesh": [4, 2, 1], "largest_force_eV_per_angstrom": 0.061, "relaxation_settled": true, "thickest_mixed_layer_angstrom": 0.0, "contact_atoms": 96, "contact_atoms_over_3.6_angstrom_from_the_semiconductors": 66, "structure_from_the_learned_potential": {"lattice_angstrom": [[-8.311, 0.0, 0.0], [-4.156, -12.467, 0.0], [-1.763, 1.19, 37.019]], "species": ["P", "P", "P", "P", "P", "Ni", "Ni", "P", "P", "P", "P", "P", "P", "Ni", "Ni", "P", "P", "Ni", "P", "P", "Ni", "Ni", "P", "P", "P", "P", "P", "P", "P", "P", "In", "In", "In", "In", "In", "In", "As", "As", "As", "As", "As", "As", "Al", "Al", "Al", "Al", "Al", "Al", "As", "As", "As", "As", "As", "As", "In", "In", "In", "In", "In", "In", "As", "As", "As", "As", "As", "As", "Al", "Al", "Al", "Al", "Al", "Al", "As", "As", "As", "As", "As", "As", "In", "In", "In", "In", "In", "In", "As", "As", "As", "As", "As", "As", "Al", "Al", "Al", "Al", "Al", "Al", "As", "As", "As", "As", "As", "As", "In", "In", "In", "In", "In", "In", "As", "As", "As", "As", "As", "As", "Al", "Al", "Al", "Al", "Al", "Al", "P", "P", "P", "P", "P", "P", "P", "P", "P", "P", "P", "P", "Ni", "Ni", "P", "Ni", "Ni", "P", "P", "P", "P", "P", "P", "Ni", "Ni", "P", "P", "P", "P", "P", "P", "Ni", "Ni", "P", "P", "P", "P", "P", "P", "Ni", "Ni", "P", "P", "P", "P", "P", "P", "Ni", "Ni", "P", "P", "P", "P", "P", "P", "Ni", "Ni", "P", "P", "P", "P", "P", "P", "Ni", "Ni", "P"], "cartesian_positions_angstrom": [[-5.669, -0.522, -15.275], [-3.36, -0.555, -15.256], [-4.477, -9.0, -14.999], [-5.71, -3.524, -15.044], [-3.422, -3.53, -15.012], [-6.756, -5.575, -14.918], [-2.473, -5.647, -14.795], [-7.521, -7.788, -14.749], [-9.77, -10.863, -14.597], [-8.716, -2.38, -14.732], [-7.482, -10.885, -14.599], [-9.816, -7.757, -14.667], [-4.404, -6.902, -14.096], [-6.644, -1.864, -13.792], [-2.445, -1.902, -13.718], [-4.456, -9.867, -12.918], [-7.636, -5.241, -12.842], [-6.298, -6.887, -12.752], [-4.573, -1.46, -12.602], [-9.867, -5.308, -12.694], [-6.603, -10.753, -12.577], [-10.648, -10.728, -12.59], [-7.523, -8.73, -12.643], [-9.734, -8.648, -12.499], [-7.482, -0.268, -12.278], [-1.466, -0.289, -12.224], [-4.346, -7.801, -12.104], [-8.648, -11.817, -12.057], [-7.545, -3.174, -12.179], [-1.49, -3.186, -12.123], [-10.437, -6.745, -10.581], [-6.306, -1.756, -10.304], [-6.282, -6.458, -10.27], [-6.188, -10.551, -10.135], [-10.308, -10.474, -10.109], [-2.04, -1.737, -10.043], [-4.106, -6.215, -8.776], [-8.422, -6.296, -8.767], [-4.226, -2.036, -8.648], [-4.117, -10.404, -8.546], [-8.255, -10.375, -8.511], [-8.261, -2.049, -8.513], [-8.302, -8.256, -7.238], [-8.33, -4.202, -7.308], [-4.146, -8.239, -7.288], [-4.153, -4.166, -7.317], [-4.164, -0.014, -7.209], [0.012, -0.014, -7.164], [-10.392, -8.301, -5.922], [-2.087, -4.167, -5.945], [-6.214, -8.294, -5.925], [-6.237, -4.182, -5.96], [-10.376, -12.46, -5.87], [-6.243, -12.466, -5.887], [-10.389, -10.389, -4.298], [-2.078, -6.233, -4.298], [-6.233, -10.389, -4.298], [-6.233, -6.233, -4.298], [-6.233, -2.078, -4.298], [-2.078, -2.078, -4.298], [-8.311, -10.389, -2.695], [-8.311, -6.233, -2.695], [-4.156, -10.389, -2.695], [-4.156, -6.233, -2.695], [-4.156, -2.078, -2.695], [-8.311, -2.078, -2.695], [-8.311, -8.311, -1.348], [-8.311, -4.156, -1.348], [-4.156, -8.311, -1.348], [-4.156, -4.156, -1.348], [-4.156, 0.0, -1.348], [0.0, 0.0, -1.348], [-10.389, -8.311, 0.0], [-2.078, -4.156, 0.0], [-6.233, -8.311, 0.0], [-6.233, -4.156, 0.0], [-10.389, -12.467, 0.0], [-6.233, -12.467, 0.0], [-10.389, -10.389, 1.603], [-2.078, -6.233, 1.603], [-6.233, -10.389, 1.603], [-6.233, -6.233, 1.603], [-6.233, -2.078, 1.603], [-2.078, -2.078, 1.603], [-8.311, -10.389, 3.206], [-8.311, -6.233, 3.206], [-4.156, -10.389, 3.206], [-4.156, -6.233, 3.206], [-4.156, -2.078, 3.206], [-8.311, -2.078, 3.206], [-8.311, -8.311, 4.554], [-8.311, -4.156, 4.554], [-4.156, -8.311, 4.554], [-4.156, -4.156, 4.554], [-4.156, 0.0, 4.554], [0.0, 0.0, 4.554], [-10.393, -8.427, 5.899], [-2.088, -4.112, 5.912], [-6.226, -8.421, 5.886], [-6.228, -4.108, 5.882], [-10.392, -12.391, 5.928], [-6.234, -12.404, 5.916], [-6.159, -6.273, 7.318], [-2.102, -6.292, 7.36], [-6.272, -2.01, 7.474], [-2.111, -1.992, 7.506], [-6.226, -10.405, 7.672], [-10.374, -10.399, 7.715], [-8.255, -6.256, 8.824], [-4.16, -6.415, 8.976], [-4.222, -2.09, 9.106], [-8.328, -2.038, 9.115], [-8.269, -10.502, 9.347], [-4.172, -10.536, 9.38], [-8.519, -4.249, 10.131], [-3.998, -4.305, 10.139], [-8.325, -8.175, 10.302], [-4.046, -8.33, 10.581], [-8.398, -0.301, 10.91], [-4.328, -0.46, 10.988], [-2.1, -4.147, 11.472], [-10.246, -8.025, 11.622], [-2.22, -0.117, 12.032], [-5.172, -4.356, 12.183], [-7.374, -4.357, 12.182], [-7.358, -7.441, 12.442], [-5.186, -7.545, 12.606], [-2.064, -6.014, 12.617], [-9.444, -11.376, 12.619], [-11.649, -11.431, 12.709], [-5.176, -2.195, 12.709], [-7.442, -2.19, 12.705], [-8.472, -9.381, 12.627], [-4.457, -9.567, 12.927], [-6.473, -10.44, 12.774], [-8.33, -5.746, 13.742], [-4.199, -5.766, 13.755], [-2.159, -0.897, 14.155], [-6.272, -5.226, 14.739], [-9.305, -9.222, 14.632], [-3.251, -9.208, 14.665], [-9.309, -12.309, 14.714], [-11.603, -12.344, 14.768], [-4.223, -1.971, 14.82], [-8.35, -1.99, 14.838], [-3.271, -4.097, 15.02], [-9.288, -4.099, 15.026], [-6.353, -11.204, 14.898], [-3.266, -7.09, 15.305], [-9.26, -7.098, 15.296], [-6.279, -3.048, 15.388], [-4.188, -10.689, 16.115], [-8.374, -10.702, 16.089], [-6.278, -5.903, 16.844], [-0.976, -1.788, 16.909], [-3.298, -1.788, 16.906], [-10.433, -10.164, 17.115], [-3.271, -4.819, 17.183], [-9.294, -4.823, 17.185], [-4.198, -6.934, 17.348], [-8.342, -6.943, 17.343], [-7.413, -9.084, 17.434], [-5.133, -9.076, 17.44], [-6.288, -3.739, 17.497], [-7.447, -12.126, 17.603], [-5.128, -12.12, 17.603], [-10.425, -8.003, 17.827], [-4.218, -3.21, 18.51], [-8.362, -3.211, 18.502], [-10.429, -10.888, 19.215], [-5.12, -6.753, 19.428], [-7.432, -6.766, 19.417], [-2.147, -2.677, 19.51], [-7.408, -9.836, 19.579], [-5.127, -9.823, 19.586], [-8.358, -11.959, 19.687], [-4.203, -11.943, 19.682], [-7.437, -1.595, 19.826], [-5.153, -1.604, 19.847], [-10.421, -8.728, 19.924], [-7.477, -4.644, 20.123], [-5.145, -4.627, 20.13], [-2.138, -0.52, 20.181], [-8.323, -8.222, 20.922], [-4.18, -8.201, 20.945], [-2.19, -3.366, 21.62]]}, "structure_relaxed_in_r2scan": {"lattice_angstrom": [[-8.311, 0.0, 0.0], [-4.156, -12.467, 0.0], [-1.78, 1.23, 37.018]], "species": ["P", "P", "P", "P", "P", "Ni", "Ni", "P", "P", "P", "P", "P", "P", "Ni", "Ni", "P", "P", "Ni", "P", "P", "Ni", "Ni", "P", "P", "P", "P", "P", "P", "P", "P", "In", "In", "In", "In", "In", "In", "As", "As", "As", "As", "As", "As", "Al", "Al", "Al", "Al", "Al", "Al", "As", "As", "As", "As", "As", "As", "In", "In", "In", "In", "In", "In", "As", "As", "As", "As", "As", "As", "Al", "Al", "Al", "Al", "Al", "Al", "As", "As", "As", "As", "As", "As", "In", "In", "In", "In", "In", "In", "As", "As", "As", "As", "As", "As", "Al", "Al", "Al", "Al", "Al", "Al", "As", "As", "As", "As", "As", "As", "In", "In", "In", "In", "In", "In", "As", "As", "As", "As", "As", "As", "Al", "Al", "Al", "Al", "Al", "Al", "P", "P", "P", "P", "P", "P", "P", "P", "P", "P", "P", "P", "Ni", "Ni", "P", "Ni", "Ni", "P", "P", "P", "P", "P", "P", "Ni", "Ni", "P", "P", "P", "P", "P", "P", "Ni", "Ni", "P", "P", "P", "P", "P", "P", "Ni", "Ni", "P", "P", "P", "P", "P", "P", "Ni", "Ni", "P", "P", "P", "P", "P", "P", "Ni", "Ni", "P", "P", "P", "P", "P", "P", "Ni", "Ni", "P"], "cartesian_positions_angstrom": [[-5.652, -0.531, -15.299], [-3.331, -0.572, -15.282], [-4.484, -8.976, -14.987], [-5.675, -3.546, -15.042], [-3.382, -3.556, -15.008], [-6.679, -5.624, -14.884], [-2.441, -5.662, -14.789], [-7.512, -7.828, -14.702], [-9.762, -10.863, -14.603], [-8.685, -2.424, -14.751], [-7.468, -10.896, -14.601], [-9.829, -7.767, -14.663], [-4.465, -6.844, -14.129], [-6.625, -1.885, -13.787], [-2.436, -1.92, -13.696], [-4.458, -9.826, -12.897], [-7.632, -5.27, -12.772], [-6.325, -6.934, -12.721], [-4.616, -1.483, -12.582], [-9.835, -5.345, -12.689], [-6.606, -10.774, -12.591], [-10.646, -10.717, -12.606], [-7.532, -8.754, -12.574], [-9.72, -8.662, -12.51], [-7.502, -0.271, -12.323], [-1.448, -0.302, -12.26], [-4.378, -7.752, -12.1], [-8.648, -11.829, -12.017], [-7.546, -3.182, -12.182], [-1.48, -3.212, -12.124], [-10.468, -6.786, -10.6], [-6.262, -1.752, -10.345], [-6.301, -6.389, -10.27], [-6.254, -10.514, -10.149], [-10.341, -10.488, -10.127], [-2.004, -1.742, -10.056], [-4.111, -6.205, -8.755], [-8.447, -6.29, -8.759], [-4.197, -2.039, -8.643], [-4.155, -10.4, -8.563], [-8.295, -10.377, -8.499], [-8.224, -2.042, -8.521], [-8.313, -8.254, -7.241], [-8.326, -4.196, -7.316], [-4.162, -8.242, -7.294], [-4.142, -4.157, -7.31], [-4.163, -0.024, -7.209], [0.004, -0.007, -7.179], [-10.405, -8.301, -5.912], [-2.077, -4.162, -5.928], [-6.225, -8.296, -5.913], [-6.235, -4.175, -5.947], [-10.383, -12.46, -5.867], [-6.241, -12.465, -5.876], [-10.389, -10.389, -4.298], [-2.078, -6.233, -4.298], [-6.233, -10.389, -4.298], [-6.233, -6.233, -4.298], [-6.233, -2.078, -4.298], [-2.078, -2.078, -4.298], [-8.311, -10.389, -2.695], [-8.311, -6.233, -2.695], [-4.156, -10.389, -2.695], [-4.156, -6.233, -2.695], [-4.156, -2.078, -2.695], [-8.311, -2.078, -2.695], [-8.311, -8.311, -1.348], [-8.311, -4.156, -1.348], [-4.156, -8.311, -1.348], [-4.156, -4.156, -1.348], [-4.156, 0.0, -1.348], [0.0, 0.0, -1.348], [-10.389, -8.311, 0.0], [-2.078, -4.156, 0.0], [-6.233, -8.311, 0.0], [-6.233, -4.156, 0.0], [-10.389, -12.467, 0.0], [-6.233, -12.467, 0.0], [-10.389, -10.389, 1.603], [-2.078, -6.233, 1.603], [-6.233, -10.389, 1.603], [-6.233, -6.233, 1.603], [-6.233, -2.078, 1.603], [-2.078, -2.078, 1.603], [-8.311, -10.389, 3.206], [-8.311, -6.233, 3.206], [-4.156, -10.389, 3.206], [-4.156, -6.233, 3.206], [-4.156, -2.078, 3.206], [-8.311, -2.078, 3.206], [-8.311, -8.311, 4.554], [-8.311, -4.156, 4.554], [-4.156, -8.311, 4.554], [-4.156, -4.156, 4.554], [-4.156, 0.0, 4.554], [0.0, 0.0, 4.554], [-10.394, -8.429, 5.902], [-2.089, -4.118, 5.912], [-6.225, -8.425, 5.884], [-6.226, -4.108, 5.869], [-10.391, -12.384, 5.925], [-6.232, -12.403, 5.915], [-6.159, -6.269, 7.31], [-2.112, -6.297, 7.376], [-6.268, -2.015, 7.461], [-2.109, -1.996, 7.508], [-6.219, -10.412, 7.682], [-10.369, -10.4, 7.732], [-8.252, -6.257, 8.809], [-4.179, -6.433, 8.98], [-4.226, -2.081, 9.095], [-8.318, -2.035, 9.101], [-8.26, -10.482, 9.348], [-4.167, -10.545, 9.39], [-8.52, -4.249, 10.117], [-4.002, -4.307, 10.124], [-8.307, -8.162, 10.315], [-4.037, -8.351, 10.62], [-8.368, -0.357, 10.957], [-4.321, -0.498, 11.033], [-2.104, -4.138, 11.45], [-10.236, -8.002, 11.599], [-2.204, -0.129, 12.039], [-5.169, -4.347, 12.174], [-7.382, -4.332, 12.175], [-7.36, -7.449, 12.457], [-5.177, -7.567, 12.642], [-2.069, -6.001, 12.598], [-9.431, -11.372, 12.63], [-11.637, -11.426, 12.718], [-5.176, -2.207, 12.723], [-7.436, -2.185, 12.711], [-8.46, -9.382, 12.632], [-4.482, -9.583, 12.965], [-6.485, -10.477, 12.786], [-8.32, -5.736, 13.718], [-4.215, -5.755, 13.72], [-2.149, -0.934, 14.164], [-6.276, -5.217, 14.754], [-9.303, -9.218, 14.637], [-3.24, -9.188, 14.657], [-9.294, -12.308, 14.725], [-11.607, -12.338, 14.769], [-4.217, -1.966, 14.802], [-8.362, -1.972, 14.815], [-3.274, -4.091, 15.003], [-9.287, -4.09, 15.011], [-6.371, -11.217, 14.899], [-3.268, -7.072, 15.297], [-9.264, -7.089, 15.297], [-6.285, -3.041, 15.386], [-4.209, -10.671, 16.091], [-8.39, -10.694, 16.098], [-6.28, -5.915, 16.846], [-0.988, -1.782, 16.9], [-3.278, -1.788, 16.894], [-10.438, -10.127, 17.108], [-3.272, -4.806, 17.164], [-9.294, -4.81, 17.168], [-4.213, -6.933, 17.341], [-8.35, -6.94, 17.348], [-7.428, -9.078, 17.447], [-5.151, -9.071, 17.441], [-6.287, -3.738, 17.496], [-7.434, -12.128, 17.592], [-5.142, -12.113, 17.588], [-10.441, -7.976, 17.828], [-4.208, -3.208, 18.502], [-8.365, -3.21, 18.506], [-10.438, -10.877, 19.204], [-5.127, -6.754, 19.444], [-7.428, -6.771, 19.447], [-2.132, -2.678, 19.516], [-7.411, -9.828, 19.573], [-5.129, -9.812, 19.568], [-8.352, -11.952, 19.683], [-4.208, -11.93, 19.669], [-7.433, -1.599, 19.838], [-5.141, -1.612, 19.848], [-10.442, -8.725, 19.92], [-7.443, -4.638, 20.132], [-5.149, -4.619, 20.13], [-2.135, -0.502, 20.174], [-8.332, -8.209, 20.942], [-4.19, -8.177, 20.95], [-2.158, -3.36, 21.623]]}}, {"contact_face": "(301)", "contact_strains_percent": [6.6, 1.1], "area_angstrom2": 103.6, "formula": "Al24As48In31Ni20P60", "electron_barrier_eV": 0.27, "hole_barrier_eV": 1.09, "interface_energy_J_per_m2": 0.79, "rough_electron_barriers_at_the_semiconductors_upper_and_lower_faces_from_the_field_in_its_middle_eV": [0.38, 0.17], "k_mesh": [4, 2, 1], "largest_force_eV_per_angstrom": 0.076, "relaxation_settled": true, "thickest_mixed_layer_angstrom": 0.0, "contact_atoms": 80, "contact_atoms_over_3.6_angstrom_from_the_semiconductors": 53, "structure_from_the_learned_potential": {"lattice_angstrom": [[-8.311, 0.0, 0.0], [-4.156, -12.467, 0.0], [-0.007, -3.914, 38.124]], "species": ["P", "P", "P", "P", "Ni", "Ni", "P", "P", "P", "P", "P", "P", "Ni", "Ni", "P", "P", "P", "P", "Ni", "Ni", "P", "P", "P", "P", "In", "P", "P", "In", "In", "In", "In", "In", "In", "As", "As", "As", "As", "As", "As", "Al", "Al", "Al", "Al", "Al", "Al", "As", "As", "As", "As", "As", "As", "In", "In", "In", "In", "In", "In", "As", "As", "As", "As", "As", "As", "Al", "Al", "Al", "Al", "Al", "Al", "As", "As", "As", "As", "As", "As", "In", "In", "In", "In", "In", "In", "As", "As", "As", "As", "As", "As", "Al", "Al", "Al", "Al", "Al", "Al", "As", "As", "As", "As", "As", "As", "In", "In", "In", "In", "In", "In", "As", "As", "As", "As", "As", "As", "Al", "Al", "Al", "Al", "Al", "Al", "As", "As", "As", "As", "As", "As", "In", "In", "In", "In", "In", "In", "P", "P", "P", "P", "Ni", "Ni", "P", "P", "P", "P", "Ni", "Ni", "P", "P", "P", "P", "P", "P", "Ni", "Ni", "P", "P", "P", "P", "P", "P", "Ni", "Ni", "P", "P", "P", "P", "P", "P", "Ni", "Ni", "P", "P", "P", "P", "P", "P", "Ni", "Ni", "P", "P", "P", "P", "P", "P", "Ni", "Ni", "P", "P"], "cartesian_positions_angstrom": [[-11.326, -12.25, -15.147], [-5.29, -12.248, -15.148], [-7.15, -9.239, -14.976], [-9.467, -9.24, -14.974], [-10.382, -7.124, -14.731], [-6.227, -7.122, -14.728], [-1.147, -1.963, -14.454], [-7.162, -1.965, -14.453], [-2.989, -4.973, -14.448], [-5.318, -4.972, -14.446], [-8.306, -11.907, -14.113], [-4.147, -7.822, -13.809], [-10.374, -10.872, -13.678], [-6.24, -10.87, -13.679], [-4.151, -9.863, -13.375], [-4.153, -1.517, -13.337], [-7.158, -7.362, -12.609], [-9.453, -7.36, -12.61], [-6.172, -2.063, -12.501], [-2.13, -2.064, -12.501], [-3.005, -4.115, -12.322], [-5.297, -4.115, -12.321], [-9.428, -9.528, -12.107], [-7.186, -9.529, -12.108], [-8.304, -3.596, -12.086], [-7.108, -0.056, -11.998], [-1.198, -0.058, -11.997], [-6.243, -5.945, -10.566], [-2.049, -5.938, -10.567], [-10.42, -10.824, -10.091], [-6.19, -10.826, -10.092], [-2.08, -1.937, -10.034], [-6.235, -1.942, -10.033], [-4.147, -6.224, -8.89], [-8.302, -6.137, -8.824], [-4.149, -10.325, -8.566], [-8.306, -10.514, -8.541], [-4.157, -2.033, -8.471], [-8.313, -2.045, -8.457], [-8.305, -8.264, -7.379], [-8.309, -4.204, -7.242], [-4.15, -8.196, -7.314], [-4.153, -4.238, -7.318], [-4.152, 0.011, -7.096], [0.004, 0.069, -7.18], [-10.371, -8.286, -5.973], [-2.094, -4.18, -5.931], [-6.241, -8.286, -5.972], [-6.213, -4.179, -5.931], [-10.406, -12.465, -5.854], [-6.21, -12.465, -5.854], [-10.389, -10.389, -4.298], [-2.078, -6.233, -4.298], [-6.233, -10.389, -4.298], [-6.233, -6.233, -4.298], [-6.233, -2.078, -4.298], [-2.078, -2.078, -4.298], [-8.311, -10.389, -2.695], [-8.311, -6.233, -2.695], [-4.156, -10.389, -2.695], [-4.156, -6.233, -2.695], [-4.156, -2.078, -2.695], [-8.311, -2.078, -2.695], [-8.311, -8.311, -1.348], [-8.311, -4.156, -1.348], [-4.156, -8.311, -1.348], [-4.156, -4.156, -1.348], [-4.156, 0.0, -1.348], [0.0, 0.0, -1.348], [-10.389, -8.311, 0.0], [-2.078, -4.156, 0.0], [-6.233, -8.311, 0.0], [-6.233, -4.156, 0.0], [-10.389, -12.467, 0.0], [-6.233, -12.467, 0.0], [-10.389, -10.389, 1.603], [-2.078, -6.233, 1.603], [-6.233, -10.389, 1.603], [-6.233, -6.233, 1.603], [-6.233, -2.078, 1.603], [-2.078, -2.078, 1.603], [-8.311, -10.389, 3.206], [-8.311, -6.233, 3.206], [-4.156, -10.389, 3.206], [-4.156, -6.233, 3.206], [-4.156, -2.078, 3.206], [-8.311, -2.078, 3.206], [-8.311, -8.311, 4.554], [-8.311, -4.156, 4.554], [-4.156, -8.311, 4.554], [-4.156, -4.156, 4.554], [-4.156, 0.0, 4.554], [0.0, 0.0, 4.554], [-10.391, -8.321, 5.921], [-2.081, -4.161, 5.893], [-6.232, -8.321, 5.92], [-6.231, -4.161, 5.893], [-10.389, -12.474, 5.907], [-6.234, -12.474, 5.907], [-10.385, -10.407, 7.517], [-2.099, -6.224, 7.498], [-6.221, -6.225, 7.498], [-6.244, -10.407, 7.516], [-6.248, -2.092, 7.495], [-2.072, -2.092, 7.496], [-8.314, -6.207, 9.081], [-4.159, -10.402, 9.132], [-4.159, -2.124, 9.093], [-8.314, -2.098, 9.111], [-8.313, -10.453, 9.154], [-4.159, -6.193, 9.151], [-8.312, -8.296, 10.359], [-4.157, -8.301, 10.423], [-4.16, -12.494, 10.466], [-8.313, -4.164, 10.48], [-4.159, -0.11, 10.488], [-4.16, -4.12, 10.54], [-6.27, -8.276, 11.754], [-10.356, -8.279, 11.753], [-6.253, -0.216, 11.841], [-2.067, -0.216, 11.843], [-2.053, -4.047, 11.884], [-6.266, -4.048, 11.888], [-6.473, -10.479, 13.135], [-10.183, -10.482, 13.141], [-2.08, -6.182, 13.339], [-6.244, -6.182, 13.346], [-6.834, -2.121, 13.726], [-1.5, -2.125, 13.727], [-4.161, -6.686, 14.791], [-8.318, -10.706, 15.134], [-4.162, -0.435, 15.293], [-4.163, -8.8, 15.521], [-6.224, -9.792, 15.538], [-10.413, -9.795, 15.543], [-9.419, -6.036, 15.726], [-7.221, -6.038, 15.73], [-3.036, -3.184, 15.805], [-5.288, -3.183, 15.805], [-6.144, -1.142, 16.195], [-2.18, -1.142, 16.199], [-11.331, -11.661, 16.148], [-5.309, -11.659, 16.145], [-7.214, -8.136, 16.482], [-9.428, -8.136, 16.484], [-4.162, -5.802, 16.834], [-8.318, -1.637, 17.043], [-6.219, -4.756, 17.299], [-2.101, -4.758, 17.3], [-4.163, -7.912, 17.613], [-8.318, -3.73, 17.796], [-3.032, -1.272, 18.216], [-5.293, -1.272, 18.214], [-11.3, -10.746, 18.227], [-5.332, -10.745, 18.226], [-6.253, -8.476, 18.548], [-10.378, -8.475, 18.548], [-7.155, -6.376, 18.698], [-9.48, -6.377, 18.698], [-3.016, -3.436, 18.867], [-5.307, -3.435, 18.868], [-8.316, -0.875, 19.205], [-8.315, -9.072, 19.53], [-2.077, 0.179, 19.733], [-6.243, 0.179, 19.734], [-8.315, -2.996, 19.914], [-8.316, -11.203, 20.212], [-3.023, -8.711, 20.616], [-5.298, -8.71, 20.616], [-7.15, -5.685, 20.812], [-9.479, -5.685, 20.813], [-2.078, -3.568, 20.92], [-6.238, -3.566, 20.922], [-3.001, -1.431, 21.057], [-5.32, -1.43, 21.058], [-11.334, -10.878, 21.324], [-5.299, -10.876, 21.325], [-8.313, -8.361, 21.682], [-4.158, -4.134, 21.906], [-10.404, -7.304, 22.163], [-6.225, -7.303, 22.166], [-8.314, -10.484, 22.362], [-4.16, -6.238, 22.65]]}, "structure_relaxed_in_r2scan": {"lattice_angstrom": [[-8.311, 0.0, 0.0], [-4.156, -12.467, 0.0], [-0.001, -3.993, 38.158]], "species": ["P", "P", "P", "P", "Ni", "Ni", "P", "P", "P", "P", "P", "P", "Ni", "Ni", "P", "P", "P", "P", "Ni", "Ni", "P", "P", "P", "P", "In", "P", "P", "In", "In", "In", "In", "In", "In", "As", "As", "As", "As", "As", "As", "Al", "Al", "Al", "Al", "Al", "Al", "As", "As", "As", "As", "As", "As", "In", "In", "In", "In", "In", "In", "As", "As", "As", "As", "As", "As", "Al", "Al", "Al", "Al", "Al", "Al", "As", "As", "As", "As", "As", "As", "In", "In", "In", "In", "In", "In", "As", "As", "As", "As", "As", "As", "Al", "Al", "Al", "Al", "Al", "Al", "As", "As", "As", "As", "As", "As", "In", "In", "In", "In", "In", "In", "As", "As", "As", "As", "As", "As", "Al", "Al", "Al", "Al", "Al", "Al", "As", "As", "As", "As", "As", "As", "In", "In", "In", "In", "In", "In", "P", "P", "P", "P", "Ni", "Ni", "P", "P", "P", "P", "Ni", "Ni", "P", "P", "P", "P", "P", "P", "Ni", "Ni", "P", "P", "P", "P", "P", "P", "Ni", "Ni", "P", "P", "P", "P", "P", "P", "Ni", "Ni", "P", "P", "P", "P", "P", "P", "Ni", "Ni", "P", "P", "P", "P", "P", "P", "Ni", "Ni", "P", "P"], "cartesian_positions_angstrom": [[-11.326, -12.253, -15.163], [-5.301, -12.25, -15.161], [-7.173, -9.25, -14.976], [-9.454, -9.252, -14.98], [-10.387, -7.133, -14.707], [-6.231, -7.13, -14.703], [-1.141, -1.948, -14.468], [-7.174, -1.952, -14.469], [-2.966, -4.983, -14.445], [-5.341, -4.984, -14.447], [-8.315, -11.921, -14.125], [-4.15, -7.902, -14.005], [-10.368, -10.882, -13.659], [-6.255, -10.881, -13.655], [-4.152, -9.862, -13.392], [-4.157, -1.524, -13.376], [-7.171, -7.409, -12.592], [-9.44, -7.411, -12.593], [-6.172, -2.078, -12.515], [-2.14, -2.074, -12.514], [-3.018, -4.107, -12.335], [-5.293, -4.11, -12.334], [-9.418, -9.576, -12.08], [-7.202, -9.575, -12.079], [-8.312, -3.519, -11.891], [-7.083, -0.06, -12.038], [-1.224, -0.058, -12.041], [-6.291, -5.927, -10.585], [-2.004, -5.923, -10.588], [-10.402, -10.87, -10.057], [-6.222, -10.87, -10.056], [-2.111, -1.775, -10.043], [-6.21, -1.778, -10.041], [-4.148, -6.235, -8.92], [-8.306, -6.174, -8.786], [-4.156, -10.336, -8.563], [-8.313, -10.496, -8.477], [-4.159, -2.053, -8.464], [-8.316, -2.06, -8.482], [-8.309, -8.257, -7.331], [-8.312, -4.212, -7.256], [-4.154, -8.198, -7.334], [-4.155, -4.268, -7.334], [-4.157, -0.011, -7.093], [-0.001, 0.048, -7.199], [-10.39, -8.289, -5.949], [-2.096, -4.176, -5.926], [-6.229, -8.289, -5.95], [-6.216, -4.176, -5.927], [-10.415, -12.466, -5.846], [-6.21, -12.466, -5.846], [-10.389, -10.389, -4.298], [-2.078, -6.233, -4.298], [-6.233, -10.389, -4.298], [-6.233, -6.233, -4.298], [-6.233, -2.078, -4.298], [-2.078, -2.078, -4.298], [-8.311, -10.389, -2.695], [-8.311, -6.233, -2.695], [-4.156, -10.389, -2.695], [-4.156, -6.233, -2.695], [-4.156, -2.078, -2.695], [-8.311, -2.078, -2.695], [-8.311, -8.311, -1.348], [-8.311, -4.156, -1.348], [-4.156, -8.311, -1.348], [-4.156, -4.156, -1.348], [-4.156, 0.0, -1.348], [0.0, 0.0, -1.348], [-10.389, -8.311, 0.0], [-2.078, -4.156, 0.0], [-6.233, -8.311, 0.0], [-6.233, -4.156, 0.0], [-10.389, -12.467, 0.0], [-6.233, -12.467, 0.0], [-10.389, -10.389, 1.603], [-2.078, -6.233, 1.603], [-6.233, -10.389, 1.603], [-6.233, -6.233, 1.603], [-6.233, -2.078, 1.603], [-2.078, -2.078, 1.603], [-8.311, -10.389, 3.206], [-8.311, -6.233, 3.206], [-4.156, -10.389, 3.206], [-4.156, -6.233, 3.206], [-4.156, -2.078, 3.206], [-8.311, -2.078, 3.206], [-8.311, -8.311, 4.554], [-8.311, -4.156, 4.554], [-4.156, -8.311, 4.554], [-4.156, -4.156, 4.554], [-4.156, 0.0, 4.554], [0.0, 0.0, 4.554], [-10.39, -8.286, 5.914], [-2.081, -4.137, 5.889], [-6.233, -8.285, 5.914], [-6.231, -4.136, 5.889], [-10.389, -12.458, 5.908], [-6.233, -12.458, 5.908], [-10.384, -10.373, 7.505], [-2.095, -6.189, 7.512], [-6.218, -6.188, 7.512], [-6.238, -10.373, 7.505], [-6.238, -2.075, 7.51], [-2.073, -2.074, 7.509], [-8.312, -6.138, 9.084], [-4.156, -10.344, 9.104], [-4.155, -2.086, 9.103], [-8.312, -2.068, 9.103], [-8.311, -10.391, 9.118], [-4.157, -6.133, 9.143], [-8.312, -8.241, 10.348], [-4.157, -8.24, 10.418], [-4.155, -12.44, 10.426], [-8.313, -4.108, 10.533], [-4.155, -0.034, 10.466], [-4.156, -4.077, 10.585], [-6.272, -8.205, 11.735], [-10.352, -8.207, 11.733], [-6.253, -0.166, 11.787], [-2.057, -0.162, 11.788], [-2.055, -3.98, 11.948], [-6.258, -3.981, 11.944], [-6.377, -10.429, 13.098], [-10.254, -10.431, 13.096], [-2.087, -6.144, 13.392], [-6.228, -6.14, 13.393], [-6.831, -1.984, 13.763], [-1.48, -1.979, 13.765], [-4.159, -6.761, 14.802], [-8.315, -10.783, 15.077], [-4.162, -0.498, 15.35], [-4.158, -8.912, 15.416], [-6.219, -9.89, 15.487], [-10.41, -9.888, 15.483], [-9.408, -6.173, 15.779], [-7.218, -6.174, 15.782], [-3.051, -3.32, 15.825], [-5.273, -3.318, 15.828], [-6.142, -1.206, 16.208], [-2.178, -1.208, 16.203], [-11.338, -11.688, 16.274], [-5.288, -11.69, 16.277], [-7.204, -8.285, 16.499], [-9.425, -8.285, 16.498], [-4.158, -5.957, 16.858], [-8.318, -1.718, 17.094], [-6.212, -4.854, 17.322], [-2.107, -4.854, 17.32], [-4.159, -8.078, 17.584], [-8.318, -3.818, 17.803], [-3.013, -1.335, 18.242], [-5.301, -1.336, 18.245], [-11.285, -10.808, 18.359], [-5.343, -10.808, 18.358], [-6.243, -8.588, 18.569], [-10.389, -8.59, 18.565], [-7.152, -6.482, 18.712], [-9.473, -6.486, 18.71], [-3.012, -3.514, 18.888], [-5.304, -3.514, 18.892], [-8.317, -0.977, 19.248], [-8.313, -9.159, 19.578], [-2.082, 0.089, 19.784], [-6.235, 0.088, 19.78], [-8.316, -3.084, 19.913], [-8.311, -11.28, 20.269], [-3.014, -8.787, 20.65], [-5.301, -8.786, 20.65], [-7.154, -5.789, 20.83], [-9.477, -5.788, 20.822], [-2.092, -3.666, 20.942], [-6.225, -3.666, 20.943], [-3.009, -1.531, 21.097], [-5.305, -1.529, 21.091], [-11.315, -10.959, 21.337], [-5.311, -10.959, 21.338], [-8.314, -8.455, 21.72], [-4.159, -4.239, 21.934], [-10.4, -7.397, 22.207], [-6.226, -7.398, 22.21], [-8.31, -10.567, 22.394], [-4.156, -6.338, 22.672]]}}, {"contact_face": "(100)", "contact_strains_percent": [6.6, 6.6], "area_angstrom2": 69.1, "formula": "Al16As32In20Ni17P44", "electron_barrier_eV": 0.86, "hole_barrier_eV": 0.5, "interface_energy_J_per_m2": 0.65, "rough_electron_barriers_at_the_semiconductors_upper_and_lower_faces_from_the_field_in_its_middle_eV": [0.73, 1.0], "k_mesh": [4, 4, 1], "largest_force_eV_per_angstrom": 0.034, "relaxation_settled": true, "thickest_mixed_layer_angstrom": 0.0, "contact_atoms": 61, "contact_atoms_over_3.6_angstrom_from_the_semiconductors": 41, "structure_from_the_learned_potential": {"lattice_angstrom": [[8.311, 0.0, 0.0], [0.0, 8.311, 0.0], [0.607, -0.751, 39.847]], "species": ["P", "P", "P", "P", "P", "P", "P", "P", "Ni", "Ni", "Ni", "Ni", "P", "Ni", "P", "P", "P", "In", "In", "In", "In", "As", "As", "As", "As", "Al", "Al", "Al", "Al", "As", "As", "As", "As", "In", "In", "In", "In", "As", "As", "As", "As", "Al", "Al", "Al", "Al", "As", "As", "As", "As", "In", "In", "In", "In", "As", "As", "As", "As", "Al", "Al", "Al", "Al", "As", "As", "As", "As", "In", "In", "In", "In", "As", "As", "As", "As", "Al", "Al", "Al", "Al", "As", "As", "As", "As", "In", "In", "In", "In", "P", "P", "P", "P", "Ni", "Ni", "Ni", "Ni", "P", "P", "P", "P", "P", "P", "P", "P", "P", "P", "P", "P", "Ni", "Ni", "Ni", "Ni", "P", "P", "P", "P", "P", "P", "P", "P", "P", "P", "P", "P", "Ni", "Ni", "Ni", "Ni", "P", "P", "P", "P"], "cartesian_positions_angstrom": [[6.571, 3.028, -14.62], [6.572, 5.299, -14.62], [0.549, 5.299, -14.622], [0.549, 3.023, -14.622], [0.484, 0.008, -13.398], [3.529, 6.855, -13.24], [3.529, 1.475, -13.238], [6.48, 0.012, -13.378], [5.639, 6.102, -12.803], [5.637, 2.231, -12.8], [1.381, 6.023, -12.743], [1.386, 2.309, -12.738], [4.627, 4.168, -12.206], [2.328, 0.009, -12.217], [2.46, 4.168, -12.062], [7.627, 5.267, -12.034], [7.629, 3.066, -12.033], [2.051, 6.637, -10.198], [2.051, 1.686, -10.195], [6.241, 1.504, -10.178], [6.243, 6.835, -10.174], [4.147, 2.074, -8.636], [4.148, 6.25, -8.638], [0.002, 2.043, -8.572], [0.004, 6.28, -8.573], [0.015, 0.006, -7.184], [-0.001, 4.162, -7.286], [4.149, 8.317, -7.253], [4.153, 4.162, -7.298], [6.222, 0.0, -5.89], [6.229, 4.156, -5.925], [2.098, 0.0, -5.875], [2.079, 4.156, -5.922], [6.233, 6.233, -4.298], [6.233, 2.078, -4.298], [2.078, 6.233, -4.298], [2.078, 2.078, -4.298], [0.0, 6.233, -2.695], [0.0, 2.078, -2.695], [4.156, 6.233, -2.695], [4.156, 2.078, -2.695], [0.0, 0.0, -1.348], [0.0, 4.156, -1.348], [4.156, 8.311, -1.348], [4.156, 4.156, -1.348], [6.233, 0.0, 0.0], [6.233, 4.156, 0.0], [2.078, 0.0, 0.0], [2.078, 4.156, 0.0], [6.233, 6.233, 1.603], [6.233, 2.078, 1.603], [2.078, 6.233, 1.603], [2.078, 2.078, 1.603], [0.0, 6.233, 3.206], [0.0, 2.078, 3.206], [4.156, 6.233, 3.206], [4.156, 2.078, 3.206], [0.0, 0.0, 4.554], [0.0, 4.156, 4.554], [4.156, 8.311, 4.554], [4.156, 4.156, 4.554], [6.235, -0.006, 5.89], [6.236, 4.15, 5.919], [2.075, -0.007, 5.89], [2.075, 4.149, 5.919], [2.06, 2.053, 7.508], [6.244, 2.054, 7.509], [2.082, 6.244, 7.508], [6.22, 6.246, 7.508], [4.153, 2.015, 9.091], [8.307, 6.278, 9.108], [4.152, 6.239, 9.127], [8.31, 2.045, 9.15], [4.153, 4.102, 10.385], [8.308, 4.184, 10.402], [4.153, 8.305, 10.518], [8.308, 8.292, 10.556], [2.078, 4.203, 11.714], [6.227, 4.193, 11.716], [2.091, 8.231, 11.941], [6.213, 8.225, 11.939], [2.031, 2.145, 13.322], [6.253, 2.135, 13.325], [5.644, 6.087, 13.505], [2.648, 6.095, 13.508], [8.3, 2.323, 15.05], [8.301, 4.581, 15.124], [5.231, 3.346, 15.49], [3.055, 3.346, 15.492], [2.008, 5.391, 15.963], [6.284, 5.388, 15.964], [6.248, 1.37, 16.04], [2.04, 1.368, 16.043], [4.145, 0.389, 16.429], [7.142, 7.561, 16.547], [1.149, 7.561, 16.549], [4.146, 6.353, 16.502], [7.158, 4.547, 17.812], [1.128, 4.549, 17.811], [7.152, 2.267, 17.832], [1.131, 2.269, 17.834], [4.143, 6.415, 18.75], [4.145, 0.406, 18.697], [7.156, 7.556, 18.835], [1.14, 7.558, 18.838], [6.215, 1.325, 19.635], [6.22, 5.501, 19.645], [2.074, 5.501, 19.647], [2.082, 1.327, 19.638], [3.015, 3.42, 20.388], [5.288, 3.419, 20.392], [8.303, 2.248, 20.396], [8.304, 4.573, 20.409], [5.302, 0.4, 21.521], [2.986, 6.432, 21.532], [5.301, 6.433, 21.529], [2.99, 0.396, 21.522], [8.302, 2.25, 22.643], [8.302, 4.57, 22.643], [3.012, 3.416, 22.659], [5.283, 3.418, 22.664], [2.081, 5.511, 23.409], [2.084, 1.316, 23.407], [6.209, 1.326, 23.412], [6.214, 5.506, 23.414], [7.147, 7.571, 24.181], [1.12, 7.568, 24.186], [4.143, 6.409, 24.356], [4.144, 0.42, 24.358]]}, "structure_relaxed_in_r2scan": {"lattice_angstrom": [[8.311, 0.0, 0.0], [0.0, 8.311, 0.0], [0.55, -0.743, 39.837]], "species": ["P", "P", "P", "P", "P", "P", "P", "P", "Ni", "Ni", "Ni", "Ni", "P", "Ni", "P", "P", "P", "In", "In", "In", "In", "As", "As", "As", "As", "Al", "Al", "Al", "Al", "As", "As", "As", "As", "In", "In", "In", "In", "As", "As", "As", "As", "Al", "Al", "Al", "Al", "As", "As", "As", "As", "In", "In", "In", "In", "As", "As", "As", "As", "Al", "Al", "Al", "Al", "As", "As", "As", "As", "In", "In", "In", "In", "As", "As", "As", "As", "Al", "Al", "Al", "Al", "As", "As", "As", "As", "In", "In", "In", "In", "P", "P", "P", "P", "Ni", "Ni", "Ni", "Ni", "P", "P", "P", "P", "P", "P", "P", "P", "P", "P", "P", "P", "Ni", "Ni", "Ni", "Ni", "P", "P", "P", "P", "P", "P", "P", "P", "P", "P", "P", "P", "Ni", "Ni", "Ni", "Ni", "P", "P", "P", "P"], "cartesian_positions_angstrom": [[6.631, 3.008, -14.623], [6.628, 5.312, -14.615], [0.614, 5.309, -14.63], [0.612, 3.01, -14.636], [0.519, 0.007, -13.418], [3.571, 6.896, -13.219], [3.571, 1.426, -13.218], [6.542, 0.005, -13.394], [5.689, 6.106, -12.774], [5.689, 2.212, -12.779], [1.464, 6.006, -12.716], [1.462, 2.31, -12.72], [4.652, 4.158, -12.398], [2.314, 0.004, -12.222], [2.538, 4.157, -12.196], [7.695, 5.244, -11.981], [7.695, 3.071, -11.977], [2.017, 6.733, -10.164], [2.017, 1.584, -10.164], [6.2, 1.454, -10.183], [6.195, 6.87, -10.188], [4.126, 2.086, -8.656], [4.126, 6.233, -8.655], [-0.044, 2.044, -8.586], [-0.047, 6.273, -8.592], [-0.017, 0.001, -7.188], [-0.022, 4.159, -7.288], [4.127, 8.314, -7.268], [4.137, 4.159, -7.294], [6.196, 0.0, -5.885], [6.216, 4.156, -5.919], [2.077, 0.0, -5.877], [2.06, 4.157, -5.921], [6.233, 6.233, -4.298], [6.233, 2.078, -4.298], [2.078, 6.233, -4.298], [2.078, 2.078, -4.298], [0.0, 6.233, -2.695], [0.0, 2.078, -2.695], [4.156, 6.233, -2.695], [4.156, 2.078, -2.695], [0.0, 0.0, -1.348], [0.0, 4.156, -1.348], [4.156, 8.311, -1.348], [4.156, 4.156, -1.348], [6.233, 0.0, 0.0], [6.233, 4.156, 0.0], [2.078, 0.0, 0.0], [2.078, 4.156, 0.0], [6.233, 6.233, 1.603], [6.233, 2.078, 1.603], [2.078, 6.233, 1.603], [2.078, 2.078, 1.603], [0.0, 6.233, 3.206], [0.0, 2.078, 3.206], [4.156, 6.233, 3.206], [4.156, 2.078, 3.206], [0.0, 0.0, 4.554], [0.0, 4.156, 4.554], [4.156, 8.311, 4.554], [4.156, 4.156, 4.554], [6.236, -0.014, 5.902], [6.234, 4.14, 5.924], [2.074, -0.014, 5.902], [2.076, 4.14, 5.924], [2.06, 2.046, 7.516], [6.246, 2.045, 7.515], [2.08, 6.23, 7.513], [6.225, 6.23, 7.513], [4.153, 1.993, 9.095], [8.308, 6.232, 9.117], [4.152, 6.217, 9.124], [8.308, 2.032, 9.148], [4.152, 4.08, 10.394], [8.306, 4.147, 10.448], [4.152, 8.277, 10.526], [8.307, 8.266, 10.538], [2.093, 4.164, 11.752], [6.209, 4.166, 11.754], [2.073, 8.179, 11.933], [6.229, 8.18, 11.934], [2.013, 2.08, 13.319], [6.286, 2.082, 13.319], [5.618, 6.08, 13.519], [2.679, 6.078, 13.517], [8.306, 2.455, 14.998], [8.304, 4.688, 15.023], [5.222, 3.405, 15.546], [3.075, 3.405, 15.545], [2.006, 5.451, 15.972], [6.289, 5.453, 15.974], [6.228, 1.439, 16.016], [2.069, 1.437, 16.016], [4.148, 0.409, 16.456], [7.154, 7.605, 16.55], [1.141, 7.604, 16.548], [4.146, 6.388, 16.513], [7.153, 4.598, 17.826], [1.14, 4.595, 17.822], [7.148, 2.294, 17.83], [1.147, 2.292, 17.828], [4.146, 6.413, 18.757], [4.148, 0.427, 18.709], [7.16, 7.591, 18.835], [1.137, 7.59, 18.832], [6.22, 1.349, 19.646], [6.214, 5.519, 19.65], [2.086, 5.52, 19.645], [2.081, 1.346, 19.642], [3.02, 3.428, 20.391], [5.292, 3.43, 20.4], [8.308, 2.279, 20.385], [8.306, 4.606, 20.411], [5.305, 0.417, 21.518], [2.99, 6.435, 21.525], [5.307, 6.433, 21.531], [2.993, 0.413, 21.514], [8.302, 2.258, 22.628], [8.301, 4.565, 22.632], [3.014, 3.425, 22.641], [5.282, 3.424, 22.657], [2.069, 5.508, 23.399], [2.062, 1.33, 23.388], [6.226, 1.341, 23.397], [6.217, 5.498, 23.411], [7.142, 7.571, 24.164], [1.127, 7.57, 24.158], [4.139, 6.424, 24.364], [4.14, 0.422, 24.367]]}}], "notes_on_the_results": {"notes": ["the search could add or remove atoms at the chemical potentials given, as if from a reservoir, and the interface energy includes what that gained; had the two crystals been their only source, with pure elements left over or the alloy's proportions shifted, the same cells would give 0.99 J/m², or less if those elements reacted in turn", "along (001) this ordered alloy is a stack of pure planes, and the search tried only three of each face's four endings, so which parent compound's layer meets the contact, and a surplus of up to a plane, may come from that limit or from only a slight preference"]}, "run_times": ["structure search with the learned potential PET-MAD, 3 runs (129 to 186 atoms): 714 to 1,047 s each on 16 vCPUs (AMD EPYC).", "r²SCAN relaxation in our DFT code, 3 runs (129 to 186 atoms): 141 to 541 s each on 16 vCPUs (AMD EPYC).", "r²SCAN single point in our DFT code (186 atoms): 1,425 s on 16 vCPUs (AMD EPYC).", "r²SCAN single point in our DFT code, 2 runs (129 to 183 atoms): 254 to 534 s each on 16 vCPUs (AMD EPYC, Intel Xeon)."]}